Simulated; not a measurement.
{"formula": "Cu2InGaS4", "space_group": "I-4", "property": "band gap under pressure", "method": {"name": "r²SCAN, from cells of slightly less and more volume with the shape and atoms relaxed, at 0 K", "program": "dft", "known_error": "In our tests of r²SCAN on nine mostly stiff crystals without moments, the gap's dE/d ln V was on average 1.0 eV from the measured one and its dE/dP 7 meV per GPa, though a soft crystal's error per GPa can be many times that."}, "notes": ["The remaining notes are on the crystal's structure and ground state.", "r²SCAN puts Cu's and Ag's filled d levels too high, so such a compound's gap is typically 0.6 to 1.1 eV too narrow, and can close."], "structure": {"cell": {"a": 5.416, "c": 10.839}, "sites": [["Cu", "2a", 0, 0, 0], ["Cu", "2c", 0, 0.5, 0.25], ["In", "2b", 0, 0, 0.5], ["Ga", "2d", 0, 0.5, 0.75], ["S", "8g", 0.2342, 0.2363, 0.8685]], "relaxed_in": "r²SCAN", "starting_structure": "a calculated one from the Open Quantum Materials Database"}, "values": {"gap_slope_with_pressure_meV_per_GPa": 53.5, "gap_slope_with_log_volume_eV": -4.24, "least_direct_gap_slope_with_log_volume_eV": -4.24, "hydrostatic_bulk_modulus_GPa": 79.3}, "ground_state": {"method": "r²SCAN", "program": "dft", "energy_above_hull_meV_per_atom": 4, "band_gap_eV": 0.79, "magnetic_order": "none"}, "notes_on_the_results": {"notes": ["With 2% less and more volume (steps of 0.02 in ln V), and the shape and atoms relaxed, the pressure changes by +1.66 and −1.51 GPa, which is a bulk modulus of 79.3 GPa. Each 1% of volume changes a by 0.35% and c by 0.30%.", "The r²SCAN gap changes by +86 meV when squeezed and by −84 meV when stretched, so dE/d ln V is −4.24 eV and dE/dP is 53.5 meV per GPa.", "The gap stays direct, so the least direct gap has nearly the same slope."]}, "run_times": {"this_property": ["r²SCAN relaxation in a fixed cell, 5 runs (8 atoms, 245 k-points): from 5 s (1 step) to 9 s (3 steps) on 16 vCPUs (AMD EPYC), summing to 37 s.", "r²SCAN single point with band energies, 3 runs (8 atoms, 128 k-points, bands at 24 k-points): 9 to 14 s each on 4 vCPUs, summing to 32 s.", "Together these used 12 vCPU-minutes."]}}